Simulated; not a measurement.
{"formula": "Ca2MgSi2O7", "space_group": "P-42_1m", "property": "infrared spectrum", "method": {"name": "r²SCAN, from the harmonic vibrations at Γ and the Born charges", "program": "dft", "known_error": "In our tests of r²SCAN on 200 measured infrared and Raman lines of 41 crystals, half of the frequencies were within 1.6% and nine in ten within 7%, soft ones worst, but no intensity was compared with a measurement."}, "notes": ["By symmetry, the optical modes are 10A1 + 7B1, seen in Raman spectra alone; 10B2 + 18E, seen in both Raman and infrared spectra; and 6A2, seen in neither.", "Only a few kinds of bond are examined in naming a mode's motion, so it may also stretch others.", "The lines are at their harmonic, transverse frequencies. Stability away from Γ wasn't calculated. Intensities are areas, averaged over directions and for a mole of the formula as it's written. A relative one has the largest as 100, and is null where symmetry forbids the line. Brackets give the direction of the field that is absorbed. Only the main shares of the kinetic energy are given.", "The remaining notes are on the crystal's structure and ground state.", "The gap in r²SCAN is typically 20 to 30% too narrow, by our tests."], "caution": "Some of these results are doubtful; see the notes after them.", "structure": {"cell": {"a": 7.821, "c": 4.984}, "sites": [["Ca", "4e", 0.1682, 0.6682, 0.4956], ["Mg", "2a", 0, 0, 0], ["Si", "4e", 0.3591, 0.8591, 0.0689], ["O", "2c", 0, 0.5, 0.8141], ["O", "4e", 0.3582, 0.8582, 0.7477], ["O", "8f", 0.0819, 0.1847, 0.7813]], "relaxed_in": "r²SCAN", "starting_structure": "a calculated one from the Materials Project"}, "values": {"infrared_active_lines": 28, "strongest_line_cm-1": 940, "its_intensity_km_per_mol": 1289, "total_intensity_km_per_mol": 7095, "highest_polar_longitudinal_frequency_cm-1": 1095, "lines": [{"frequency_cm-1": 44, "symmetry": "A2", "relative_intensity": null, "raman_active": false, "kinetic_energy": "Ca 49%, O 47%"}, {"frequency_cm-1": 70, "symmetry": "E (⊥ c)", "relative_intensity": 1, "raman_active": true, "kinetic_energy": "O 55%, Ca 30%"}, {"frequency_cm-1": 89, "symmetry": "B1", "relative_intensity": null, "raman_active": true, "kinetic_energy": "Ca 91%"}, {"frequency_cm-1": 126, "symmetry": "A1", "relative_intensity": null, "raman_active": true, "kinetic_energy": "Ca 92%"}, {"frequency_cm-1": 126, "symmetry": "E (⊥ c)", "relative_intensity": 47, "raman_active": true, "kinetic_energy": "Ca 49%, O 41%"}, {"frequency_cm-1": 147, "symmetry": "B1", "relative_intensity": null, "raman_active": true, "kinetic_energy": "O 73%, Si 22%", "motion": "turns Si₂O₇ groups"}, {"frequency_cm-1": 154, "symmetry": "E (⊥ c)", "relative_intensity": 3, "raman_active": true, "kinetic_energy": "O 51%, Ca 28%, Si 16%"}, {"frequency_cm-1": 167, "symmetry": "E (⊥ c)", "relative_intensity": 4, "raman_active": true, "kinetic_energy": "Ca 65%, O 27%"}, {"frequency_cm-1": 184, "symmetry": "B2 (∥ c)", "relative_intensity": 15, "raman_active": true, "kinetic_energy": "Ca 58%, O 38%"}, {"frequency_cm-1": 188, "symmetry": "E (⊥ c)", "relative_intensity": 0, "raman_active": true, "kinetic_energy": "O 59%, Si 31%", "motion": "shifts Si₂O₇ groups"}, {"frequency_cm-1": 195, "symmetry": "A1", "relative_intensity": null, "raman_active": true, "kinetic_energy": "O 62%, Si 28%", "motion": "shifts Si₂O₇ groups"}, {"frequency_cm-1": 211, "symmetry": "B1", "relative_intensity": null, "raman_active": true, "kinetic_energy": "Mg 51%, O 41%"}, {"frequency_cm-1": 217, "symmetry": "A1", "relative_intensity": null, "raman_active": true, "kinetic_energy": "O 42%, Ca 40%, Si 18%"}, {"frequency_cm-1": 219, "symmetry": "A2", "relative_intensity": null, "raman_active": false, "kinetic_energy": "Ca 45%, O 39%, Si 16%"}, {"frequency_cm-1": 221, "symmetry": "E (⊥ c)", "relative_intensity": 0, "raman_active": true, "kinetic_energy": "O 67%, Mg 22%", "motion": "turns Si₂O₇ groups"}, {"frequency_cm-1": 247, "symmetry": "A2", "relative_intensity": null, "raman_active": false, "kinetic_energy": "O 95%", "motion": "bends Si₂O₇ groups"}, {"frequency_cm-1": 248, "symmetry": "B2 (∥ c)", "relative_intensity": 0, "raman_active": true, "kinetic_energy": "O 44%, Mg 26%, Ca 25%"}, {"frequency_cm-1": 261, "symmetry": "E (⊥ c)", "relative_intensity": 24, "raman_active": true, "kinetic_energy": "Ca 61%, O 38%"}, {"frequency_cm-1": 262, "symmetry": "B1", "relative_intensity": null, "raman_active": true, "kinetic_energy": "O 99%", "motion": "bends Si₂O₇ groups"}, {"frequency_cm-1": 264, "symmetry": "A1", "relative_intensity": null, "raman_active": true, "kinetic_energy": "Ca 54%, O 43%"}, {"frequency_cm-1": 273, "symmetry": "B2 (∥ c)", "relative_intensity": 19, "raman_active": true, "kinetic_energy": "O 52%, Ca 32%"}, {"frequency_cm-1": 309, "symmetry": "A1", "relative_intensity": null, "raman_active": true, "kinetic_energy": "O 94%", "motion": "bends Si₂O₇ groups"}, {"frequency_cm-1": 312, "symmetry": "E (⊥ c)", "relative_intensity": 2, "raman_active": true, "kinetic_energy": "O 68%, Ca 17%", "motion": "bends Si₂O₇ groups"}, {"frequency_cm-1": 318, "symmetry": "B2 (∥ c)", "relative_intensity": 10, "raman_active": true, "kinetic_energy": "Mg 30%, O 30%, Ca 30%"}, {"frequency_cm-1": 358, "symmetry": "E (⊥ c)", "relative_intensity": 0, "raman_active": true, "kinetic_energy": "O 60%, Mg 29%", "motion": "bends Si₂O₇ groups"}, {"frequency_cm-1": 376, "symmetry": "B2 (∥ c)", "relative_intensity": 6, "raman_active": true, "kinetic_energy": "O 62%, Ca 21%, Si 18%", "motion": "bends Si₂O₇ groups"}, {"frequency_cm-1": 393, "symmetry": "E (⊥ c)", "relative_intensity": 26, "raman_active": true, "kinetic_energy": "O 51%, Mg 42%"}, {"frequency_cm-1": 442, "symmetry": "B1", "relative_intensity": null, "raman_active": true, "kinetic_energy": "O 70%, Si 30%", "motion": "bends Si₂O₇ groups"}, {"frequency_cm-1": 446, "symmetry": "A2", "relative_intensity": null, "raman_active": false, "kinetic_energy": "O 61%, Si 36%", "motion": "bends Si₂O₇ groups"}, {"frequency_cm-1": 464, "symmetry": "E (⊥ c)", "relative_intensity": 69, "raman_active": true, "kinetic_energy": "O 66%, Si 31%", "motion": "bends Si₂O₇ groups"}, {"frequency_cm-1": 473, "symmetry": "A1", "relative_intensity": null, "raman_active": true, "kinetic_energy": "O 95%", "motion": "bends Si₂O₇ groups"}, {"frequency_cm-1": 491, "symmetry": "A2", "relative_intensity": null, "raman_active": false, "kinetic_energy": "O 99%", "motion": "bends Si₂O₇ groups"}, {"frequency_cm-1": 491, "symmetry": "B2 (∥ c)", "relative_intensity": 1, "raman_active": true, "kinetic_energy": "O 87%", "motion": "bends Si₂O₇ groups"}, {"frequency_cm-1": 514, "symmetry": "E (⊥ c)", "relative_intensity": 1, "raman_active": true, "kinetic_energy": "O 78%", "motion": "bends Si₂O₇ groups"}, {"frequency_cm-1": 545, "symmetry": "B1", "relative_intensity": null, "raman_active": true, "kinetic_energy": "O 52%, Mg 40%", "motion": "stretches Mg–O"}, {"frequency_cm-1": 586, "symmetry": "E (⊥ c)", "relative_intensity": 7, "raman_active": true, "kinetic_energy": "O 50%, Mg 36%", "motion": "stretches Mg–O"}, {"frequency_cm-1": 606, "symmetry": "A1", "relative_intensity": null, "raman_active": true, "kinetic_energy": "O 73%, Si 27%", "motion": "bends Si₂O₇ groups"}, {"frequency_cm-1": 626, "symmetry": "E (⊥ c)", "relative_intensity": 2, "raman_active": true, "kinetic_energy": "O 65%, Mg 22%", "motion": "bends Si₂O₇ groups"}, {"frequency_cm-1": 636, "symmetry": "B2 (∥ c)", "relative_intensity": 33, "raman_active": true, "kinetic_energy": "O 72%", "motion": "bends Si₂O₇ groups"}, {"frequency_cm-1": 660, "symmetry": "A1", "relative_intensity": null, "raman_active": true, "kinetic_energy": "Si 50%, O 50%", "motion": "stretches Si–O symmetrically"}, {"frequency_cm-1": 678, "symmetry": "B2 (∥ c)", "relative_intensity": 0, "raman_active": true, "kinetic_energy": "Si 53%, O 45%", "motion": "stretches Si–O symmetrically"}, {"frequency_cm-1": 856, "symmetry": "E (⊥ c)", "relative_intensity": 39, "raman_active": true, "kinetic_energy": "O 87%", "motion": "stretches Si–O symmetrically"}, {"frequency_cm-1": 912, "symmetry": "A1", "relative_intensity": null, "raman_active": true, "kinetic_energy": "O 79%, Si 21%", "motion": "stretches Si–O symmetrically"}, {"frequency_cm-1": 916, "symmetry": "B2 (∥ c)", "relative_intensity": 14, "raman_active": true, "kinetic_energy": "O 76%, Si 22%", "motion": "stretches Si–O symmetrically"}, {"frequency_cm-1": 937, "symmetry": "B1", "relative_intensity": null, "raman_active": true, "kinetic_energy": "O 60%, Si 39%", "motion": "stretches Si–O antisymmetrically"}, {"frequency_cm-1": 940, "symmetry": "E (⊥ c)", "relative_intensity": 100, "raman_active": true, "kinetic_energy": "O 57%, Si 43%", "motion": "stretches Si–O antisymmetrically"}, {"frequency_cm-1": 980, "symmetry": "E (⊥ c)", "relative_intensity": 25, "raman_active": true, "kinetic_energy": "O 64%, Si 36%", "motion": "stretches Si–O antisymmetrically"}, {"frequency_cm-1": 1005, "symmetry": "A2", "relative_intensity": null, "raman_active": false, "kinetic_energy": "O 59%, Si 41%", "motion": "stretches Si–O antisymmetrically"}, {"frequency_cm-1": 1006, "symmetry": "A1", "relative_intensity": null, "raman_active": true, "kinetic_energy": "O 55%, Si 45%", "motion": "stretches Si–O antisymmetrically"}, {"frequency_cm-1": 1014, "symmetry": "B2 (∥ c)", "relative_intensity": 90, "raman_active": true, "kinetic_energy": "O 53%, Si 46%", "motion": "stretches Si–O antisymmetrically"}, {"frequency_cm-1": 1025, "symmetry": "E (⊥ c)", "relative_intensity": 14, "raman_active": true, "kinetic_energy": "O 76%, Si 24%", "motion": "stretches Si–O antisymmetrically"}]}, "ground_state": {"method": "r²SCAN", "program": "dft", "energy_above_hull_meV_per_atom": 21, "magnetic_order": "none"}, "notes_on_the_results": {"notes": ["The second strongest line, at 1014 cm⁻¹, is 90% as strong as the strongest, so a small error could make them change places.", "The Born charges, as means over directions and each element's atoms, are 2.40 for Ca, 1.93 for Mg, 2.82 for Si and −1.76 for O. A line's dipole needn't follow from the mean Born charges, since their principal values run from −2.79 to −1.31 for O."]}, "run_times": {"this_property": ["r²SCAN DFPT Γ-point phonons, permittivity and Born charges with their ground state (24 atoms, 45 k-points, further k-points of its own for the field's response): 60 s on 16 vCPUs (Intel Xeon)."]}}